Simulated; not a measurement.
{"formula": "Ba3Mg4Ag4", "space_group": "Immm", "property": "electric field gradients and quadrupole couplings", "method": {"name": "r²SCAN", "program": "dft", "known_error": "In our tests on 74 crystals, 83 quadrupole couplings of various elements lay typically 10% from the measured ones, and within 25% four times in five, though small ones can be far off."}, "notes": ["The gradients are for atoms at rest. Vzz is the tensor's principal value of largest size. A coupling is the size of eQVzz/h, for the isotope's tabulated quadrupole moment Q (Stone, IAEA, INDC(NDS)-0833, 2021). A site's number counts its element's sites in the structure's order."], "caution": "Some of these results are doubtful; see the notes after them.", "structure": {"cell": {"a": 4.671, "b": 8.46, "c": 15.98}, "sites": [["Ba", "2a", 0, 0, 0], ["Ba", "4j", 0.5, 0, 0.3783], ["Mg", "8l", 0, 0.3105, 0.3207], ["Ag", "4h", 0, 0.1975, 0.5], ["Ag", "4i", 0, 0, 0.221]], "relaxed_in": "r²SCAN", "starting_structure": "a calculated one from the Alexandria database"}, "values": {"sites": {"Ba1": {"Vzz_1e21_V_per_m2": -2.01, "asymmetry": 0.67, "isotope": "137Ba", "quadrupole_coupling_size_MHz": 11.5, "highest_NQR_line_MHz": 6.14}, "Ba2": {"Vzz_1e21_V_per_m2": -7.45, "asymmetry": 0.59, "isotope": "137Ba", "quadrupole_coupling_size_MHz": 42.5, "highest_NQR_line_MHz": 22.4}, "Mg": {"Vzz_1e21_V_per_m2": -0.49, "asymmetry": 0.3, "Vzz_axis": "along b (towards a neighbouring Mg)", "isotope": "25Mg", "quadrupole_coupling_size_MHz": 2.35, "highest_NQR_line_MHz": 0.692}, "Ag1": {"Vzz_1e21_V_per_m2": -9.41, "asymmetry": 0.72}, "Ag2": {"Vzz_1e21_V_per_m2": 8.48, "asymmetry": 0.52}}}, "ground_state": {"method": "r²SCAN", "program": "dft", "energy_above_hull_meV_per_atom": 18, "magnetic_order": "none"}, "notes_on_the_results": {"notes": ["At Ba1, Ba2, Ag1 and Ag2, a coarser mesh of k-points may change the gradient by up to a quarter, or by 0.04 × 10²¹ V/m² where it is small."]}, "run_times": {"this_property": ["r²SCAN single point with electric field gradients (11 atoms, 648 k-points): 21 s on 16 vCPUs (AMD EPYC).", "r²SCAN single point with electric field gradients (11 atoms, 288 k-points): 32 s on 4 vCPUs (AMD EPYC).", "Together these used 7.7 vCPU-minutes."]}}